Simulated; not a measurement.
{"formula": "NdPS", "space_group": "Pnma", "property": "point defect", "of": {"defect": "F on S's site", "site": ["S", "4c", 0.0124, 0.25, 0.3175]}, "method": {"name": "HSE06 supercell at one k-point, with the atoms held where r²SCAN left them after a search in PBEsol, and corrected for its size", "program": "VASP 6.6.1, with our DFT code for the band gap and the permittivities, and pydefect 0.10.1 for the correction"}, "notes": ["Charges from +1 to −1 were calculated, in a supercell of 96 atoms whose images lie 11.2 Å apart. There, at one mean-value k-point, away from Γ, VASP relaxed eleven defect structures with PBEsol, and then, with r²SCAN, the best at each charge that the defect held. A relaxation stops, often at its first step in the second functional, once it is predicted to gain under 4 meV more in the first or 8 meV in the second, and that gain is counted. One that runs out of steps may have up to 50 meV left. The size correction (after Kumagai and Oba) uses a static permittivity of 15.6 to 17.6 by axis. Of two sites it is on the one that is lowest at a charge of +1, by 0.00 eV in PBEsol. Its other charges were started only there, and on another site its levels may differ.", "Only the nearest neighbours are listed, so longer bonds may be left out.", "A shallow level's depth isn't the hybrid's own, since the model takes its mass and permittivity from the study in r²SCAN.", "The remaining notes are on the crystal's structure and ground state.", "Nd is calculated as trivalent, with its 4f electrons held in the core, so their moment and levels are left out. Its PAW file is pslibrary's, regenerated with an added f projector that was set by agreement with VASP."], "caution": "Some of these results are doubtful; see the notes after them.", "structure": {"cell": {"a": 5.586, "b": 5.517, "c": 17.196}, "sites": [["Nd", "4c", 0.0164, 0.25, 0.148], ["Nd", "4c", 0.483, 0.25, 0.8626], ["P", "8d", 0.1949, 0.5451, 0.9972], ["S", "4c", 0.0124, 0.25, 0.3175], ["S", "4c", 0.4844, 0.25, 0.6894]], "relaxed_in": "r²SCAN", "starting_structure": "a calculated one from the Materials Project"}, "values": {"host_band_gap_eV": 0.76, "stable_charges": [1, 0], "transition_levels": [{"charges": "+1/0", "above_valence_band_eV": 0.75, "below_conduction_band_eV": 0.02, "kind": "shallow donor"}]}, "ground_state": {"method": "r²SCAN", "program": "our DFT code", "energy_above_hull_meV_per_atom": 0, "magnetic_order_without_4f_moments": "none"}, "notes_on_the_results": {"notes": ["VASP then ran HSE06 on two of the defect's structures and on the perfect cell, with the atoms held. Those are the states that were stable in r²SCAN or might become so, and the hybrid hasn't tested any other charge. The valence-band top is the perfect cell's highest level, moved by r²SCAN's step from its k-point to the true top, and the gap of 0.8 eV is HSE06's by our DFT code. The 4f electrons of Nd are held in the core, so any band edge, level or trapping that they would bring is left out.", "As the Fermi level rises through the gap, the defect's charge goes from +1 to 0. (+1/0) is shallow: no deeper state of its electron was found, and a hydrogen-like model with a calculated band mass of 0.32 free-electron masses binds it by roughly 0.016 eV. No negative state was found to be stable in the gap.", "Counting from the valence-band top, the study from r²SCAN's energies, in the same gap, has (+1/0) shallow, about 0.016 eV from the conduction-band bottom by a hydrogen-like model.", "At a charge of +1, it has 2 Nd at 2.47 to 2.56 Å, where S had 5 Nd at 2.83 to 2.91 Å (of which 3 Nd are now 3.09 to 3.21 Å away), and lies 0.4 Å off the site.", "In HSE06 some of the charge is in a band at a charge of 0, so that state is left out.", "At a charge of −1 the extra electrons spread widely from each of the search's usual starting structures that settled in PBEsol, whose conduction band lies too low. So four distorted starting structures were relaxed again at a k-point where that band lies 0.51 eV higher. None gave a settled structure with those electrons localised in the gap. A DX centre isn't ruled out.", "These further numbers aren't settled. A state at a charge of 0 isn't counted, since some of the charge is in a band. If it is counted, then by HSE06's own states, at +1 and 0, (+1/0) lies 0.28 eV inside the conduction band. The energy of so spread an electron depends on the cell. At its one k-point, the perfect crystal's lowest empty level lies 0.45 eV above the conduction-band bottom, and the electron gains up to 0.06 eV by exchange with itself.", "The remaining notes are on the crystal's structure and ground state.", "Learned potentials relaxed some other structures of this formula and put them higher, and DFT didn't calculate them, so one may still be lower.", "In r²SCAN, a gap as narrow as this crystal's is often half the real one, or less."], "on_the_method": {"known_error": "Twenty donors' levels were 0.13 eV from measured ones on average, but the eight deeper than 0.1 eV were 0.3 off and the worst 1.2."}}, "run_times": {"this_property": ["Our DFT code, r²SCAN single point (24 atoms, 18 k-points): 12 s on 4 vCPUs (AMD EPYC).", "Our DFT code, HSE06 single point with band energies (24 atoms, 36 k-points, bands at 5 k-points): 7.1 min on 32 vCPUs (AMD EPYC).", "Our DFT code, r²SCAN single point with band energies (24 atoms, 36 k-points, bands at 4 k-points): 25 s on 4 vCPUs (AMD EPYC).", "Our DFT code, r²SCAN DFPT Γ-point phonons, permittivity and Born charges with their ground state (24 atoms, 50 k-points, 6×6×6 k-mesh for the field's response in a reduced basis): 22 min on 16 vCPUs (AMD EPYC).", "pydefect, finite-size charge corrections, 20 runs: 2 to 6 s each on 4 vCPUs (AMD EPYC), summing to 61 s.", "Its runs, timed or not, include those on the perfect crystal, and the semilocal search for the defect's structures."]}}